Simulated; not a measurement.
{"material": "Im-3m Cr(111) on P-3m1 HfS₂(0001)", "family": "metals on semiconductors and insulators", "design": {"substrate": "HfS2", "film": "Cr", "fit": 1}, "method": "One abrupt interface between two stoichiometric slabs in vacuum, at 0 K, with the film strained to the substrate. Indices are on the axes of each space group's standard setting. Each crystal was relaxed beforehand in r²SCAN+rVV10 in VASP. The learned potential PET-MAD ranked its faces and endings, and with D3 chose the arrangement, and but for magnetic metals and some other magnets set the film's thinning and inner displacements and each slab's far face, which DFT holds as they are. r²SCAN+rVV10 in our DFT code (PAW, 480 eV, dipole correction) relaxed up to 6 Å on each side of the interface, and the same atoms of each slab alone, for up to three pairs of endings. The values are those of the pair with the highest work of separation less the cost of its two cuts, which is the potential's less what the bare slabs gain in DFT. Band edges are those of the unstrained bulk crystals in HSE06, plus any spin–orbit shift from r²SCAN in VASP, lined up by the atoms' potentials in each slab's middle, and followed to the interface along any field there.", "check_against_measurements": {"summary": "The barriers were compared with published measurements on 249 pairs, whatever face was measured and with a pair's two barriers related by its measured gap, and were 0.45 eV off for electrons and 0.53 for holes (root mean square), with the largest misses on wide gaps. Their differences between two substrates under one metal beat predicting none, though for electrons only narrowly without the gaps of over 5 eV, but those between two metals on one substrate didn't: they were 0.44 eV off against 0.38, though 70% of those measured at 0.2 eV or more had the right sign. The works were compared with those of 62 pairs, mostly from liquid drops on ceramics or glass and then raised by 28% (the median by which the solid metals' calculated surface energies exceed their liquids' measured surface tensions), and were 0.76 J/m² too high on average, most of all on nitrides, SiC and diamond, and their differences were worse than predicting none (1.04 against 0.54 J/m²). The dipole is unchecked. Where two metals' barriers were calculated to differ by 0.65 eV or more, the measured difference was typically a third of that, so a ranking of metals is the calculation's, and may not hold in real contacts. The 25 electron barriers that were calculated at 0.6 eV or less, with 1.5 eV or more for holes, were 0.5 eV too low on average. About a fifth of the library was added after this comparison: most of its magnets, ordered alloys and semimetals, every crystal of over 24 atoms, and those with Pr, Nd or a noble gas. Eleven electron barriers with those metals, seven of them Cr's, were then 0.77 eV off, or 0.43 without Cr on BN, which was 2.2 eV too low. Three more were stopped unfinished.", "properties": {"electron barrier": {"bar": "missed, with an error in a change of substrate of 0.63 eV, against a bar of 0.40 and 1.31 for predicting no change", "least_change_taken_as_resolved": "0.65 eV"}, "hole barrier": {"bar": "missed, with an error in a change of substrate of 0.80 eV, against a bar of 0.40 and 1.71 for predicting no change", "least_change_taken_as_resolved": "0.8 eV"}}, "failed": {"a barrier's change between two metals on one substrate": "an error of 0.44 eV, against a bar of 0.40 and 0.38 for predicting no change", "work of separation": "an error in a change of 1.04 J/m², against a bar of 0.45 and 0.54 for predicting no change"}}, "known_limit": "Against measurements of liquid metals on crystals with a gap, this method's works of separation did worse than predicting no change. They are those of ideal, clean faces, and can be many times the measured ones, above all on diamond, SiC and nitrides.", "warnings": ["r²SCAN makes chromium's moments several times too large, and its real order is a spin-density wave, so these values needn't be real chromium's.", "Chromium's calculated lattice constant is 2.3% over the measured one, so the strains aren't real chromium's.", "Nothing tests how far the two crystals would react in time, or whether this interface could be grown. Other faces, endings or oxygen contents can give very different values."], "caution": "Some of these results are doubtful; see the notes after them.", "substrate": {"formula": "HfS2", "space_group": "P-3m1", "lattice_lengths_A": [3.63, 3.63, 5.885], "face": "(0001)", "cells_in_the_ending": 1, "outer_planes_before_relaxing": "S, Hf at 1.4 Å, S at 2.9 Å", "on_the_relaxed_bare_face": "each element's outermost atom lies at a depth of 0.0 Å for S and 1.4 Å for Hf", "hse06_gap_eV": 1.85, "r2scan_rvv10_gap_without_spin_orbit_coupling_eV": 1.33, "spin_orbit_coupling_included": true, "bare_ionisation_energy_eV": 6.81, "bare_electron_affinity_eV": 4.96}, "film": {"formula": "Cr", "space_group": "Im-3m", "lattice_lengths_A": [2.951, 2.951, 2.951], "face": "(111)", "cells_in_the_ending": 1, "outer_planes_before_relaxing": "Cr, Cr at 0.9 Å, Cr at 1.7 Å, Cr at 2.6 Å", "space_group_note": "The group is that without the spins. The cell was relaxed in a magnetic order of lower symmetry.", "note": "The lattice lengths are the unstrained crystal's, and the bare levels the strained film's.", "bare_work_function_eV": 3.78}, "fit": "3 cells of Cr(111) on 4 of HfS₂(0001), with [11-2] along [11-20], in 45.6 Å² and 90 atoms; the film is strained by +0.4% and +0.4% in the plane and −0.5% along its normal", "values": {"electron_barrier_eV": 0.25, "hole_barrier_eV": 1.6, "work_of_separation_J_per_m2": 1.49, "shortest_distance_across_A": 2.18, "interface_dipole_eV": -1.43}, "standard_errors": {"electron_barrier_eV": 0.2, "hole_barrier_eV": 0.2, "interface_dipole_eV": 0.2}, "definitions": {"electron_barrier_eV": "The substrate's conduction edge less the Fermi level.", "hole_barrier_eV": "The Fermi level less the substrate's valence edge.", "work_of_separation_J_per_m2": "The energy to part the interface into two relaxed slabs, with the film still strained.", "shortest_distance_across_A": "The shortest distance between an atom of the substrate and one of the film.", "interface_dipole_eV": "How far joining raises the film's levels against the substrate's, from where a common vacuum level puts them.", "standard_errors": "Rough allowances for tied endings, a field in a slab, charge in r²SCAN's bands or a semimetal's gap on the k-mesh. They aren't statistical, and leave out the method's own error."}, "search": ["the learned potential PET-MAD, with D3's dispersion, relaxed 32 placings, and has a work of separation of 2.22 J/m² for this one", "HfS₂ ends, before relaxing and in one cell of its face, in S, Hf at 1.4 Å, S at 2.9 Å", "Cr ends, before relaxing and in one cell of its face, in Cr, Cr at 0.9 Å, Cr at 1.7 Å, Cr at 2.6 Å", "the potential has no spin, and was given V in place of Cr", "in the search, magnetic Cr kept its bulk's structure throughout"], "other_endings": [], "bonding": "shortest distance across 2.18 Å (Cr–S, the film's atom first); contacts within 1.17 times their covalent radii and 0.7 Å of both atoms' shortest: Cr–S 21.9 per nm² at 2.18–2.69 Å, Cr–Hf 2.2 per nm² at 3.09 Å", "magnetism": ["bulk Cr is antiferromagnetic, with 2.7 µB on Cr, which came lowest from 3 collinear starts in VASP's r²SCAN before it was relaxed, by 293 meV for each magnetic atom; longer and non-collinear orders weren't tried, and the real crystal's may differ", "in our DFT code's spheres, which differ from VASP's, its magnetic atoms nearest the interface have 2.6 to 3.0 µB on Cr, against 3.2 µB on Cr at the bare face; inside the slab they have 2.5 µB on Cr", "Cr's cells are counted as magnetic ones, and its slab's moments needn't cancel", "with spins started as in the bulk, the joined cell has −2.5 µB, and its parts −2.6"], "moments_of_the_structures_atoms_bohr_magnetons": [0.0, 0.0, 0.0, 0.0, 0.0, -0.0, 0.0, 0.0, 0.0, -0.01, -0.02, 0.01, 0.0, 0.0, 0.0, 0.0, 0.0, -0.0, 0.0, 0.0, 0.0, -0.0, -0.14, 0.01, 0.0, 0.0, 0.0, 0.0, 0.0, -0.0, 0.0, 0.0, 0.0, -0.01, -0.02, 0.01, 0.0, 0.0, -0.0, 0.0, 0.0, 0.0, 0.0, 0.0, -0.0, -0.0, -0.02, -0.03, -3.31, 3.02, -2.61, 2.6, -2.51, 2.52, -2.5, 2.51, -2.51, 2.43, -2.66, 2.53, -2.9, 2.95, -3.31, 3.02, -2.61, 2.6, -2.5, 2.52, -2.5, 2.51, -2.51, 2.46, -2.61, 2.54, -2.96, 2.81, -3.31, 3.02, -2.61, 2.6, -2.49, 2.52, -2.5, 2.47, -2.51, 2.44, -2.26, 2.52, -2.89, 2.55], "structure": {"cell_A": [[7.26, 0.0, 0.0], [-3.63, 6.287, 0.0], [0.0, 0.0, 46.08]], "symbols": "S Hf S S Hf S S Hf S S Hf S S Hf S S Hf S S Hf S S Hf S S Hf S S Hf S S Hf S S Hf S S Hf S S Hf S S Hf S S Hf S Cr Cr Cr Cr Cr Cr Cr Cr Cr Cr Cr Cr Cr Cr Cr Cr Cr Cr Cr Cr Cr Cr Cr Cr Cr Cr Cr Cr Cr Cr Cr Cr Cr Cr Cr Cr Cr Cr Cr Cr Cr Cr", "substrate_atoms": 48, "positions_from_the_learned_potential_A": [[1.81, 1.04, 6.53], [3.62, 6.27, 7.97], [-0.0, 2.09, 9.4], [1.81, 1.05, 12.41], [0.0, 0.0, 13.85], [-0.0, 2.1, 15.29], [1.81, 1.05, 18.3], [0.0, 0.0, 19.74], [-0.0, 2.1, 21.17], [1.82, 1.04, 23.93], [0.19, 0.07, 25.53], [-0.04, 2.06, 27.18], [-0.0, 4.18, 6.53], [5.44, 3.13, 7.97], [-1.82, 5.23, 9.4], [-0.0, 4.19, 12.41], [5.44, 3.14, 13.85], [-1.81, 5.24, 15.29], [-0.0, 4.19, 18.3], [5.44, 3.14, 19.74], [-1.81, 5.24, 21.17], [-0.02, 4.18, 24.15], [-1.81, 3.14, 25.47], [-1.75, 5.23, 27.18], [5.44, 1.04, 6.53], [-0.01, 6.27, 7.97], [3.63, 2.09, 9.4], [5.44, 1.05, 12.41], [3.63, 0.0, 13.85], [3.63, 2.1, 15.29], [5.44, 1.05, 18.3], [3.63, 0.0, 19.74], [3.63, 2.1, 21.17], [5.46, 1.07, 24.15], [3.49, 0.12, 25.52], [3.62, 2.15, 27.18], [3.63, 4.18, 6.53], [1.81, 3.13, 7.97], [1.81, 5.23, 9.4], [3.63, 4.19, 12.41], [1.81, 3.14, 13.85], [1.81, 5.24, 15.29], [3.63, 4.19, 18.3], [1.81, 3.14, 19.74], [1.81, 5.24, 21.17], [3.66, 4.17, 24.15], [1.79, 2.95, 25.52], [1.82, 5.23, 26.41], [-0.6, 1.05, 39.55], [1.82, 1.05, 38.7], [-3.02, 5.25, 37.85], [-0.6, 1.05, 37.0], [1.82, 1.05, 36.16], [-3.02, 5.25, 35.31], [-0.6, 1.05, 34.46], [1.82, 1.05, 33.61], [-3.02, 5.25, 32.77], [-0.6, 1.05, 31.92], [1.82, 1.05, 31.07], [-3.02, 5.25, 30.22], [-0.6, 1.05, 29.37], [1.82, 1.05, 28.53], [3.03, 3.15, 39.55], [-1.81, 3.15, 38.7], [4.24, 1.05, 37.85], [3.03, 3.15, 37.0], [-1.81, 3.15, 36.16], [4.24, 1.05, 35.31], [3.03, 3.15, 34.46], [-1.81, 3.15, 33.61], [4.24, 1.05, 32.77], [3.03, 3.15, 31.92], [-1.81, 3.15, 31.07], [4.24, 1.05, 30.22], [3.03, 3.15, 29.37], [-1.81, 3.15, 28.53], [-0.6, 5.25, 39.55], [1.82, 5.25, 38.7], [0.61, 3.15, 37.85], [-0.6, 5.25, 37.0], [1.82, 5.25, 36.16], [0.61, 3.15, 35.31], [-0.6, 5.25, 34.46], [1.82, 5.25, 33.61], [0.61, 3.15, 32.77], [-0.6, 5.25, 31.92], [1.82, 5.25, 31.07], [0.61, 3.15, 30.22], [-0.6, 5.25, 29.37], [1.82, 5.25, 28.53]], "relaxed_positions_A": [[1.81, 1.04, 6.53], [3.62, 6.27, 7.97], [-0.0, 2.09, 9.4], [1.81, 1.05, 12.41], [0.0, 0.0, 13.85], [0.0, 2.1, 15.29], [1.81, 1.05, 18.3], [0.0, 0.0, 19.74], [0.0, 2.1, 21.17], [1.85, 1.0, 24.15], [0.06, -0.02, 25.57], [-0.06, 2.02, 27.21], [-0.0, 4.18, 6.53], [5.44, 3.13, 7.97], [-1.82, 5.23, 9.4], [0.0, 4.19, 12.41], [5.44, 3.14, 13.85], [-1.81, 5.24, 15.29], [0.0, 4.19, 18.3], [5.44, 3.14, 19.74], [-1.81, 5.24, 21.17], [-0.0, 4.18, 24.17], [-1.8, 3.12, 25.57], [-1.73, 5.21, 27.22], [5.44, 1.04, 6.53], [-0.01, 6.27, 7.97], [3.63, 2.09, 9.4], [5.44, 1.05, 12.41], [3.63, 0.0, 13.85], [3.63, 2.1, 15.29], [5.44, 1.05, 18.3], [3.63, 0.0, 19.74], [3.63, 2.1, 21.17], [5.47, 1.03, 24.18], [3.63, 0.01, 25.62], [3.61, 2.17, 27.21], [3.63, 4.18, 6.53], [1.81, 3.13, 7.97], [1.81, 5.23, 9.4], [3.63, 4.19, 12.41], [1.81, 3.14, 13.85], [1.81, 5.24, 15.29], [3.63, 4.19, 18.3], [1.81, 3.14, 19.74], [1.81, 5.24, 21.17], [3.65, 4.15, 24.15], [1.81, 3.06, 25.54], [1.86, 5.17, 26.86], [-0.62, 1.08, 39.79], [1.8, 1.08, 38.94], [-3.04, 5.28, 38.1], [-0.62, 1.08, 37.25], [1.8, 1.08, 36.4], [-3.04, 5.28, 35.55], [-0.62, 1.08, 34.7], [1.8, 1.08, 33.85], [-3.04, 5.27, 33.0], [-0.62, 1.08, 32.16], [1.8, 1.08, 31.28], [-3.04, 5.27, 30.46], [-0.61, 1.09, 29.65], [1.81, 1.07, 28.57], [3.01, 3.18, 39.79], [-1.83, 3.18, 38.94], [4.22, 1.08, 38.1], [3.01, 3.18, 37.25], [-1.83, 3.18, 36.4], [4.22, 1.08, 35.55], [3.01, 3.18, 34.7], [-1.83, 3.18, 33.85], [4.22, 1.09, 33.0], [3.01, 3.18, 32.16], [-1.83, 3.18, 31.28], [4.21, 1.09, 30.46], [3.01, 3.17, 29.64], [-1.83, 3.16, 28.66], [-0.62, 5.28, 39.79], [1.8, 5.28, 38.94], [0.59, 3.18, 38.1], [-0.62, 5.28, 37.25], [1.8, 5.28, 36.4], [0.59, 3.18, 35.55], [-0.62, 5.28, 34.7], [1.8, 5.28, 33.87], [0.59, 3.18, 33.0], [-0.62, 5.28, 32.16], [1.8, 5.28, 31.37], [0.59, 3.18, 30.45], [-0.64, 5.27, 29.64], [1.77, 5.32, 29.03]], "largest_force_eV_per_A": 0.056}, "notes_on_the_results": {"warnings": ["The Fermi level has reached r²SCAN's own conduction band, whose carriers hold it back, so the barriers are less sure. The edges are read just behind the relaxed atoms."]}, "run_times": ["structure search with the learned potential PET-MAD and D3 (90 atoms): 130 s on 16 vCPUs (AMD EPYC).", "r²SCAN+rVV10 potentials and edges of a bulk crystal in our DFT code (3 atoms): 5 s on 16 vCPUs (AMD EPYC).", "HSE06 band edges of a bulk crystal in our DFT code (3 atoms): 8 s on 16 vCPUs (AMD EPYC).", "r²SCAN+rVV10 relaxation of a slab in our DFT code, 3 runs (42 to 90 atoms): 23 to 2,742 s each on 16 vCPUs (AMD EPYC).", "r²SCAN+rVV10 single point of a slab in our DFT code (90 atoms): 473 s on 60 vCPUs (Intel Xeon).", "r²SCAN+rVV10 single point of a slab in our DFT code, 2 runs (42 to 48 atoms): 37 to 105 s each on 16 vCPUs (AMD EPYC, Intel Xeon)."]}